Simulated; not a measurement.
{"material": "Ag(001) on Pd₂Si(0001) (Fe₂P structure)", "family": "metal films on silicides and a germanide", "design": {"metal": "Ag(001)", "substrate": "Pd2Si(0001)"}, "interface": "Ag(001) on Pd₂Si(0001) (Fe₂P structure)", "metal_structure": "fcc", "model": "A clean film on a clean face, at 0 K. It is strained to a common cell with at least six of its atoms to a layer, and never to a smaller one or a multiple of that, even where the two lattices match, so it usually meets the face at many different sites. The work of adhesion is the work to part them, or twice the metal's surface energy if that is less. The contact angle follows from it by the Young–Dupré equation.", "method": "r²SCAN+rVV10 with PAW at 450 eV, in the DFT code. The learned potential PET-MAD searched for the face's reconstruction and the film's placing, and DFT relaxed the lowest that it found, with the ceramic's lower half held and the film's outer layers rigid. There is no dipole correction. Each material's crystal and surface energy, and an insulator's band edges, were calculated once beforehand, and aren't among this design's timed runs.", "check_against_measurements": {"summary": "No measurement of wetting was found for these crystals, so the values are unchecked. On insulating oxides and halides, the same method's changes were 0.73 J/m² off, against 0.84 for predicting none.", "properties": {}}, "caution": "Some of these results are doubtful; see the notes after them.", "work_of_adhesion_J_per_m2": 2.31, "work_to_part_J_per_m2": 2.31, "work_to_part_before_sides_relax_J_per_m2": 2.66, "work_to_part_by_PET_MAD_J_per_m2": 1.9, "given_back_as_sides_relax_J_per_m2": {"film": 0.22, "ceramic": 0.13}, "contact_angle_degrees": 38, "metal_surface_energy_J_per_m2": 1.29, "ceramic_surface_energy_mean_of_both_faces_J_per_m2": 1.91, "first_layer_above_highest_ceramic_atom_angstrom": 1.87, "first_layer_to_nearest_ceramic_atom": {"Ag–Pd": {"least_angstrom": 2.62, "mean_angstrom": 2.74, "film_atoms": 13, "film_atoms_near_the_least": 13, "near_means_within_angstrom": 0.35}, "Ag–Si": {"least_angstrom": 2.51, "mean_angstrom": 3.04, "film_atoms": 13, "film_atoms_near_the_least": 7, "near_means_within_angstrom": 0.35}}, "in_the_top_angstrom_of_a_cell_of_the_bare_face": "1 Si and 3 Pd", "area_angstrom2": 108.4, "film_principal_strains": [0.0617, -0.054], "angle_as_laid_between_film_shortest_in_plane_bond_and_face_shortest_repeat_degrees": 8.9, "k_mesh": [4, 2, 1], "crystals": ["Pd₂Si is indexed in P-62m, with a = 6.460 Å, c = 3.479 Å, as DFT relaxed it. It started from the Crystallography Open Database's entry 9017376, which PET-MAD relaxed first."], "structure_relaxed_by_PET_MAD": {"cell_angstrom": [[-3.23, 5.595, 0.0], [-12.92, -11.189, 0.0], [0.0, 0.0, 28.154]], "elements": ["Pd", "Pd", "Pd", "Pd", "Pd", "Pd", "Pd", "Pd", "Pd", "Si", "Si", "Si", "Si", "Si", "Si", "Pd", "Pd", "Pd", "Pd", "Pd", "Pd", "Pd", "Pd", "Pd", "Si", "Si", "Si", "Pd", "Pd", "Pd", "Pd", "Pd", "Pd", "Pd", "Pd", "Pd", "Si", "Si", "Si", "Si", "Si", "Si", "Pd", "Pd", "Pd", "Pd", "Pd", "Pd", "Pd", "Pd", "Pd", "Si", "Si", "Si", "Pd", "Pd", "Pd", "Pd", "Pd", "Pd", "Pd", "Pd", "Pd", "Si", "Si", "Si", "Si", "Si", "Si", "Pd", "Pd", "Pd", "Pd", "Pd", "Pd", "Pd", "Pd", "Pd", "Si", "Si", "Si", "Ag", "Ag", "Ag", "Ag", "Ag", "Ag", "Ag", "Ag", "Ag", "Ag", "Ag", "Ag", "Ag", "Ag", "Ag", "Ag", "Ag", "Ag", "Ag", "Ag", "Ag", "Ag", "Ag", "Ag", "Ag", "Ag", "Ag", "Ag", "Ag", "Ag", "Ag", "Ag", "Ag", "Ag", "Ag", "Ag", "Ag", "Ag", "Ag", "Ag", "Ag", "Ag", "Ag", "Ag", "Ag", "Ag", "Ag", "Ag", "Ag", "Ag", "Ag", "Ag"], "positions_angstrom": [[-11.467, -5.594, 5.5], [-1.777, 0.001, 5.5], [-8.237, 0.001, 5.5], [-12.033, -9.653, 5.502], [-5.573, 1.537, 5.502], [-8.803, -4.058, 5.502], [-8.804, -7.134, 5.5], [-2.344, 4.056, 5.5], [-5.574, -1.539, 5.5], [-12.921, -7.461, 5.772], [-3.231, -1.866, 5.772], [-9.691, -1.866, 5.772], [-12.923, -3.73, 5.774], [-3.232, 1.864, 5.774], [-6.462, -3.73, 5.774], [-13.637, -5.597, 7.216], [-3.946, -0.002, 7.216], [-7.177, -5.597, 7.216], [-10.949, -7.772, 7.216], [-4.488, 3.417, 7.216], [-7.719, -2.178, 7.216], [-10.95, -3.418, 7.217], [-1.259, 2.177, 7.217], [-4.489, -3.418, 7.217], [-9.691, -5.596, 7.144], [-0.001, -0.001, 7.144], [-6.461, -0.001, 7.144], [-11.4, -5.595, 8.963], [-1.71, 0.0, 8.963], [-8.17, -0.0, 8.963], [-12.066, -9.709, 8.963], [-5.605, 1.481, 8.963], [-8.835, -4.114, 8.963], [-8.835, -7.076, 8.963], [-2.375, 4.114, 8.963], [-5.605, -1.481, 8.963], [-12.92, -7.46, 8.963], [-3.23, -1.865, 8.963], [-9.69, -1.865, 8.963], [-12.92, -3.73, 8.963], [-3.23, 1.865, 8.963], [-6.46, -3.73, 8.963], [-13.575, -5.632, 10.724], [-3.897, 0.084, 10.727], [-7.153, -5.639, 10.707], [-10.921, -7.849, 10.728], [-4.567, 3.397, 10.724], [-7.741, -2.188, 10.72], [-11.022, -3.411, 10.724], [-1.257, 2.21, 10.7], [-4.471, -3.334, 10.737], [-9.69, -5.64, 10.712], [-0.008, -0.016, 10.704], [-6.456, 0.06, 10.72], [-11.356, -5.674, 12.471], [-1.693, 0.034, 12.466], [-8.212, 0.066, 12.432], [-12.045, -9.762, 12.446], [-5.6, 1.523, 12.554], [-8.873, -4.135, 12.4], [-8.793, -7.107, 12.534], [-15.329, -7.112, 12.416], [-5.604, -1.373, 12.433], [-12.92, -7.538, 12.541], [-3.216, -1.809, 12.644], [-9.698, -1.849, 12.586], [-12.861, -3.804, 12.641], [-3.253, 1.862, 12.692], [-6.49, -3.66, 12.501], [-13.602, -5.767, 14.106], [-3.908, -0.01, 14.252], [-7.194, -5.365, 14.251], [-10.923, -7.933, 14.172], [-4.451, 3.547, 14.256], [-7.76, -2.132, 14.016], [-10.89, -3.528, 14.25], [-1.29, 2.192, 14.204], [-4.576, -3.302, 14.097], [-9.653, -5.644, 14.269], [-3.147, 5.645, 14.276], [-6.552, 0.057, 14.281], [-15.836, -3.042, 16.402], [-13.337, -4.316, 16.339], [-14.531, -0.53, 16.222], [-17.591, -5.403, 16.313], [-14.989, -6.928, 16.284], [-19.32, -7.651, 16.296], [-16.618, -9.238, 16.369], [-20.86, -10.12, 16.457], [-21.579, -5.843, 16.543], [-22.241, -12.552, 16.2], [-22.884, -8.256, 16.385], [-24.948, -13.024, 16.076], [-25.129, -9.94, 16.417], [-16.209, -1.093, 18.457], [-13.762, -2.739, 18.486], [-11.251, -4.503, 18.45], [-17.823, -3.362, 18.468], [-15.372, -5.048, 18.463], [-19.501, -5.576, 18.503], [-17.056, -7.268, 18.446], [-21.18, -7.796, 18.559], [-18.771, -9.438, 18.512], [-22.925, -9.988, 18.502], [-20.434, -11.727, 18.568], [-24.789, -11.949, 18.574], [-22.254, -13.775, 18.614], [-15.695, -3.176, 20.616], [-13.21, -4.898, 20.616], [-13.956, -1.024, 20.616], [-17.434, -5.328, 20.616], [-14.95, -7.05, 20.616], [-19.174, -7.48, 20.616], [-16.689, -9.201, 20.616], [-20.913, -9.632, 20.616], [-21.658, -5.758, 20.616], [-22.652, -11.784, 20.616], [-23.398, -7.91, 20.616], [-24.391, -13.935, 20.616], [-25.137, -10.062, 20.616], [-16.068, -1.24, 22.654], [-13.583, -2.961, 22.654], [-11.098, -4.682, 22.654], [-17.807, -3.392, 22.654], [-15.322, -5.113, 22.654], [-19.546, -5.543, 22.654], [-17.062, -7.265, 22.654], [-21.286, -7.695, 22.654], [-18.801, -9.416, 22.654], [-23.025, -9.847, 22.654], [-20.54, -11.568, 22.654], [-24.764, -11.999, 22.654], [-22.279, -13.72, 22.654]]}, "structure_relaxed_by_DFT": {"cell_angstrom": [[-3.23, 5.595, 0.0], [-12.92, -11.189, 0.0], [0.0, 0.0, 28.154]], "elements": ["Pd", "Pd", "Pd", "Pd", "Pd", "Pd", "Pd", "Pd", "Pd", "Si", "Si", "Si", "Si", "Si", "Si", "Pd", "Pd", "Pd", "Pd", "Pd", "Pd", "Pd", "Pd", "Pd", "Si", "Si", "Si", "Pd", "Pd", "Pd", "Pd", "Pd", "Pd", "Pd", "Pd", "Pd", "Si", "Si", "Si", "Si", "Si", "Si", "Pd", "Pd", "Pd", "Pd", "Pd", "Pd", "Pd", "Pd", "Pd", "Si", "Si", "Si", "Pd", "Pd", "Pd", "Pd", "Pd", "Pd", "Pd", "Pd", "Pd", "Si", "Si", "Si", "Si", "Si", "Si", "Pd", "Pd", "Pd", "Pd", "Pd", "Pd", "Pd", "Pd", "Pd", "Si", "Si", "Si", "Ag", "Ag", "Ag", "Ag", "Ag", "Ag", "Ag", "Ag", "Ag", "Ag", "Ag", "Ag", "Ag", "Ag", "Ag", "Ag", "Ag", "Ag", "Ag", "Ag", "Ag", "Ag", "Ag", "Ag", "Ag", "Ag", "Ag", "Ag", "Ag", "Ag", "Ag", "Ag", "Ag", "Ag", "Ag", "Ag", "Ag", "Ag", "Ag", "Ag", "Ag", "Ag", "Ag", "Ag", "Ag", "Ag", "Ag", "Ag", "Ag", "Ag", "Ag", "Ag"], "positions_angstrom": [[-11.467, -5.594, 5.5], [-1.777, 0.001, 5.5], [-8.237, 0.001, 5.5], [-12.033, -9.653, 5.502], [-5.573, 1.537, 5.502], [-8.803, -4.058, 5.502], [-8.804, -7.134, 5.5], [-2.344, 4.056, 5.5], [-5.574, -1.539, 5.5], [-12.921, -7.461, 5.772], [-3.231, -1.866, 5.772], [-9.691, -1.866, 5.772], [-12.923, -3.73, 5.774], [-3.232, 1.864, 5.774], [-6.462, -3.73, 5.774], [-13.637, -5.597, 7.216], [-3.946, -0.002, 7.216], [-7.177, -5.597, 7.216], [-10.949, -7.772, 7.216], [-4.488, 3.417, 7.216], [-7.719, -2.178, 7.216], [-10.95, -3.418, 7.217], [-1.259, 2.177, 7.217], [-4.489, -3.418, 7.217], [-9.691, -5.596, 7.144], [-0.001, -0.001, 7.144], [-6.461, -0.001, 7.144], [-11.4, -5.595, 8.963], [-1.71, 0.0, 8.963], [-8.17, 0.0, 8.963], [-12.066, -9.709, 8.963], [-5.605, 1.481, 8.963], [-8.835, -4.114, 8.963], [-8.835, -7.076, 8.963], [-2.375, 4.114, 8.963], [-5.605, -1.481, 8.963], [-12.92, -7.46, 8.963], [-3.23, -1.865, 8.963], [-9.69, -1.865, 8.963], [-12.92, -3.73, 8.963], [-3.23, 1.865, 8.963], [-6.46, -3.73, 8.963], [-13.573, -5.635, 10.71], [-3.901, 0.086, 10.7], [-7.149, -5.628, 10.664], [-10.881, -7.854, 10.739], [-4.562, 3.407, 10.69], [-7.734, -2.177, 10.702], [-11.041, -3.418, 10.713], [-1.234, 2.216, 10.677], [-4.477, -3.348, 10.714], [-9.695, -5.656, 10.697], [-0.001, -0.008, 10.685], [-6.466, 0.064, 10.704], [-11.351, -5.654, 12.461], [-1.689, 0.028, 12.421], [-8.242, 0.063, 12.412], [-12.042, -9.762, 12.425], [-5.59, 1.528, 12.495], [-8.862, -4.155, 12.334], [-8.72, -7.062, 12.548], [-15.329, -7.118, 12.374], [-5.596, -1.376, 12.38], [-12.915, -7.533, 12.449], [-3.209, -1.808, 12.517], [-9.659, -1.89, 12.396], [-12.845, -3.776, 12.58], [-3.242, 1.856, 12.564], [-6.481, -3.658, 12.387], [-13.611, -5.793, 14.043], [-3.909, -0.025, 14.165], [-7.184, -5.079, 14.335], [-10.902, -7.913, 14.072], [-4.465, 3.536, 14.187], [-7.753, -2.147, 13.906], [-10.827, -3.493, 14.214], [-1.311, 2.178, 14.136], [-4.551, -3.3, 14.013], [-9.614, -5.593, 14.226], [-3.157, 5.622, 14.22], [-6.542, 0.051, 14.196], [-15.81, -3.09, 16.282], [-13.307, -4.268, 16.196], [-14.608, -0.537, 16.063], [-17.632, -5.438, 16.2], [-14.977, -6.989, 16.175], [-19.347, -7.688, 16.189], [-16.639, -9.253, 16.262], [-20.962, -10.213, 16.29], [-21.603, -5.857, 16.43], [-22.307, -12.657, 15.993], [-22.914, -8.28, 16.269], [-25.005, -12.98, 15.947], [-25.162, -9.975, 16.401], [-16.201, -1.143, 18.297], [-13.723, -2.778, 18.351], [-11.209, -4.586, 18.325], [-17.818, -3.401, 18.307], [-15.351, -5.082, 18.3], [-19.515, -5.596, 18.347], [-17.057, -7.286, 18.3], [-21.195, -7.807, 18.396], [-18.798, -9.452, 18.345], [-22.95, -9.978, 18.368], [-20.456, -11.741, 18.406], [-24.758, -11.981, 18.431], [-22.302, -13.756, 18.454], [-15.692, -3.191, 20.408], [-13.208, -4.912, 20.408], [-13.953, -1.039, 20.408], [-17.432, -5.343, 20.408], [-14.947, -7.064, 20.408], [-19.171, -7.495, 20.408], [-16.686, -9.216, 20.408], [-20.91, -9.646, 20.408], [-21.656, -5.773, 20.408], [-22.65, -11.798, 20.408], [-23.395, -7.925, 20.408], [-24.389, -13.95, 20.408], [-25.134, -10.077, 20.408], [-16.065, -1.254, 22.446], [-13.58, -2.976, 22.446], [-11.096, -4.697, 22.446], [-17.804, -3.406, 22.446], [-15.32, -5.128, 22.446], [-19.544, -5.558, 22.446], [-17.059, -7.279, 22.446], [-21.283, -7.71, 22.446], [-18.798, -9.431, 22.446], [-23.022, -9.862, 22.446], [-20.538, -11.583, 22.446], [-24.762, -12.013, 22.446], [-22.277, -13.735, 22.446]]}, "notes_on_the_results": {"warnings": ["The first layer's atoms have moved sideways against one another by 0.6 Å in rms, so that layer has turned or rearranged under the rest of the film, and the results are for that structure. In PET-MAD this placing takes 1.90 J/m² to part, against a median of 1.90 for all 16."]}, "run_times": ["search of a film's placings with PET-MAD (133 atoms): 136 s on 16 vCPUs (AMD EPYC).", "r²SCAN+rVV10 relaxation of a slab, 5 runs (52 to 133 atoms): 59 to 1,489 s each on 16 vCPUs (AMD EPYC, Intel Xeon)."]}